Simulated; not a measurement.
{"formula": "Cu3GeBr2F6", "space_group": "C2/m", "property": "electric field gradients and quadrupole couplings", "method": {"name": "r²SCAN+U (U = 3 eV on Cu)", "program": "dft", "known_error": "In our tests on 74 crystals, none a known magnet or with a U, 83 quadrupole couplings lay typically 10% from the measured ones, but small ones can be far off, and in four salts with nearly degenerate d orbitals Fe's Mössbauer splittings were mostly 1.6 to 3 times too large."}, "notes": ["The gradients are for atoms at rest. Vzz is the tensor's principal value of largest size. A coupling is the size of eQVzz/h, for the isotope's tabulated quadrupole moment Q (Stone, IAEA, INDC(NDS)-0833, 2021). A site's number counts its element's sites in the structure's order.", "The gradients are those of the magnetic state, whose order, uneven filling of the orbitals or slight distortion can give a site a gradient or an asymmetry that the structure's symmetry forbids. Where it makes a site's atoms differ, the largest is given. An NQR line leaves out the hyperfine field of that order, which would split it.", "The remaining notes are on the crystal's structure and ground state.", "r²SCAN+U can choose the wrong magnetic order, or give one to a crystal that really has none."], "caution": "Some of these results are doubtful; see the notes after them.", "structure": {"cell": {"a": 12.888, "b": 5.913, "c": 4.769, "beta": 92.82}, "sites": [["Cu", "2a", 0, 0, 0], ["Cu", "4f", 0.25, 0.25, 0.5], ["Ge", "2d", 0, 0.5, 0.5], ["Br", "4i", 0.1854, 0, 0.1525], ["F", "4i", 0.3771, 0, 0.6619], ["F", "8j", 0.0481, 0.2796, 0.7372]], "relaxed_in": "r²SCAN+U (U = 3 eV on Cu)", "starting_structure": "a calculated one from the Alexandria database"}, "values": {"sites": {"Cu1": {"Vzz_1e21_V_per_m2": 18.7, "asymmetry": 0.3, "Vzz_axis": "at 86° to its shortest bond (to F)", "isotope": "63Cu", "quadrupole_coupling_size_MHz": 99.5, "highest_NQR_line_MHz": 50.5}, "Cu2": {"Vzz_1e21_V_per_m2": 5.3, "asymmetry": 0.93, "Vzz_axis": "at 86° to its shortest bond (to F)", "isotope": "63Cu", "quadrupole_coupling_size_MHz": 28.2, "highest_NQR_line_MHz": 16.0}, "Ge": {"Vzz_1e21_V_per_m2": 1.51, "asymmetry": 0.69, "isotope": "73Ge", "quadrupole_coupling_size_MHz": 7.15, "highest_NQR_line_MHz": 1.14}, "Br": {"Vzz_1e21_V_per_m2": 23.1, "asymmetry": 0.15, "isotope": "79Br", "quadrupole_coupling_size_MHz": 172, "highest_NQR_line_MHz": 86.4}, "F1": {"Vzz_1e21_V_per_m2": 13.5, "asymmetry": 0.0}, "F2": {"Vzz_1e21_V_per_m2": 15.1, "asymmetry": 0.22}}}, "ground_state": {"method": "r²SCAN+U", "program": "dft", "energy_above_hull_meV_per_atom": 85, "magnetic_order": "ferromagnetic"}, "notes_on_the_results": {"notes": ["By Löwdin's projections, Cu1's d orbitals hold 9.47 electrons, and dxy + dx²−y² − (dxz + dyz)/2 − dz² is +0.48, with z along the axis of Vzz; Cu2's d orbitals hold 9.84 electrons, and dxy + dx²−y² − (dxz + dyz)/2 − dz² is −0.07, with z along the axis of Vzz. These counts move charge from anions to cations, so they compare only between sites with like neighbours, and to about 0.03 electron. A positive imbalance makes Vzz more positive, but uneven p orbitals, which aren't counted, often outweigh it.", "At Ge, Br, F1 and F2, a coarser mesh of k-points may change the gradient by up to a quarter, or by 0.04 × 10²¹ V/m² where it is small.", "Where the asymmetry is near 1, Vzz's sign and axis say little.", "The remaining notes are on the crystal's structure and ground state.", "The electrons with a U may settle in several states, and this is the lowest that a search found in this cell.", "The ground state's Fermi level lies about 0.3 eV below a gap of about 2.2 eV, with 1 hole between them for every 12 atoms.", "The crystal comes out as a metal with its U, which suits insulators: a U favours moments, and an order of charges or orbitals that would open a gap can be missed."]}, "run_times": {"this_property": ["r²SCAN+U single point with electric field gradients, 2 runs (12 atoms, spin-polarised): 83 s (480 k-points) and 2.6 min (1,050 k-points) on 16 vCPUs (Intel Xeon).", "r²SCAN+U single point (12 atoms, 576 k-points, spin-polarised): 82 s on 16 vCPUs (Intel Xeon).", "Together these used 86 vCPU-minutes."]}}